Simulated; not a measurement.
{"step": "SiCl2I* → SiClI* + Cl*", "face": "HfSi(210)", "about": "Part of a network of reactions for the thermal atomic layer deposition of HfSi on itself. The slab was cut from the crystal at rev-vdW-DF2's lattice (a = 6.878, b = 3.778, c = 5.234 Å), and is 6.0 Å thick, with its lowest 42% of atoms held and Si outermost. In rev-vdW-DF2 it had the lowest surface energy of 39 endings of 9 low-index faces that aren't polar, each in its smallest cell, at chemical potentials midway between those of the film's equilibria with its two neighbouring solids. In rev-vdW-DF2's tests of this slab with Cl, CO and an adatom, a finer k-mesh than the energies' moved an energy of adsorption by up to 0.004 eV (0.2%), a wider cell (where the site was the same) by 0.009 eV (0.5%), and more held layers by 0.07 eV (4.1%), where the percentages are of those energies' mean size.", "method": "Plane-wave PAW DFT in our DFT code. rev-vdW-DF2 made the structures and vibrations, from starts that learned potentials proposed, and r²SCAN+rVV10, optB88-vdW and RPBE are single points on those structures. optB88-vdW is close kin to rev-vdW-DF2, so their agreement shows little, and RPBE has no dispersion, so it binds large fragments too weakly. A star marks what is adsorbed. Each fragment is alone in its cell on a clean face, where a film that grows is crowded and rough. Energies are electronic, with no zero-point energy unless they say so. The slab is Hf24Si24, with its lowest 20 atoms held, in a cell of 1.07 nm² by 22.5 Å, with a dipole correction. Its k-mesh is 2×2 shifted for structures and 3×3 for energies, which are extrapolated from a Gaussian smearing of 0.2 eV. Each energy had a search for lower electronic states. rev-vdW-DF2's also tested for a magnet, and the other methods have spin only where it found one. Wavenumbers are with the slab held still, so by the reduced mass the stretch of a bond to one of its atoms is too low, by up to about half where that atom is much the lighter. Reactants and products are each at their lowest found, and apart, from runs that aren't among those timed here. Atoms count as bonded within 1.22 times the sum of their covalent radii plus 0.1 Å, and hollows of different stacking aren't told apart.", "search": "The learned potential PET-MAD began 18 scans and 40 guesses with the bonds half made, and refined the lowest, which it also tried at 24 other places. Another learned potential climbed from 32 copies of the lowest tops. DFT tried 4 of the lowest paths, and a lower one may exist. Moves between sites and conformers are taken to be faster than the step. One calculator jumped between all these structures, which is the likely cause of any warning on its trajectory's energy.", "known_errors": ["Against 15 barriers of small molecules on Ru, Rh, Ir and NiAl, derived from measurements (three are those of functionals that match molecular beams, one of them RPBE), the mean absolute error was 0.41 eV (46% of the mean size) in rev-vdW-DF2, 0.50 (55%) in r²SCAN+rVV10, 0.35 (39%) in optB88-vdW and 0.16 (18%) in RPBE. On average rev-vdW-DF2 put the 7 from the gas 0.56 eV (77%) too low, the 5 splittings on the surface 0.29 eV (31%) too low and the 3 recombinations 0.28 eV (22%) too high. In rev-vdW-DF2, 29 differences between them of over 0.2 eV (0.87 on average) were 58% off, and 86% had the right sign. So rev-vdW-DF2 missed our pass mark (0.2 eV and 25%, with differences under 50% off and 85% right in sign). RPBE met it. Trends between faces are barely tested. No measured case had a halogen, a precursor or a large ligand, or was on Mo or a silicide.", "A random 162 steps were searched again on PET-MAD alone, about three times as hard and from another seed. In rev-vdW-DF2 its top was over 0.1 eV lower (about 14% of a typical barrier) in 24, and that much higher in 11. Only 10 of the lower ones were converged saddles that lead to the products, and those were at most 0.5 eV lower.", "As a test of the program alone, VASP made r²SCAN+rVV10 single points on the same structures for 1099 steps of smaller fragments without spin. Its barriers differed from our DFT code's by a mean 0.004 eV (0.6% of their mean size), and by at most 0.03."], "outcome": "The top is a saddle that was converged on DFT's forces, with a negative curvature along its mode. DFT relaxations from its two sides gave the structures before and after it. Those could stop at 0.05 eV/Å, so either may be a shelf and no true minimum.", "top_above_the_reactants_eV": {"rev-vdW-DF2": 0.11, "r²SCAN+rVV10": 0.15, "optB88-vdW": 0.09, "RPBE": 0.09, "range": "0.06 eV, 55% of their mean size (0.06 eV without RPBE)"}, "reaction_energy_eV": {"rev-vdW-DF2": -0.38, "r²SCAN+rVV10": -0.34, "optB88-vdW": -0.39, "RPBE": -0.31, "range": "0.08 eV, 23% of their mean size (0.05 eV without RPBE)", "signs": "agree"}, "rates": {"about": "By transition-state theory, at kT/h over the highest in free energy of the top and the two sides, with no tunnelling, diffusion or count of equivalent paths. Where two fragments meet, a constant is per site, and is to be multiplied by both coverages. The adsorbate's atoms vibrate harmonically on a rigid slab, with imaginary modes and those under 50 cm⁻¹ raised to that, which understates the entropy of what is loosely bound.", "°C": [200, 300, 400], "forward": {"rev-vdW-DF2_zero_point_change_to_the_top_eV": -0.01, "rev-vdW-DF2_prefactor_over_the_top_at_300_°C_per_s": "5.4e+12", "log10_rate_constant_per_s": {"rev-vdW-DF2": [11.7, 11.9, 12.0], "r²SCAN+rVV10": [11.3, 11.6, 11.7], "optB88-vdW": [11.9, 12.0, 12.2], "RPBE": [11.9, 12.1, 12.2], "range": [0.6, 0.5, 0.5], "range_without_RPBE": [0.6, 0.4, 0.5]}}, "backward": {"rev-vdW-DF2_zero_point_change_to_the_top_eV": 0.0, "rev-vdW-DF2_prefactor_over_the_top_at_300_°C_per_s": "2.5e+12", "log10_rate_constant_per_s": {"rev-vdW-DF2": [7.2, 8.1, 8.7], "r²SCAN+rVV10": [7.2, 8.1, 8.7], "optB88-vdW": [7.3, 8.2, 8.8], "RPBE": [8.1, 8.8, 9.4], "range": [0.9, 0.7, 0.7], "range_without_RPBE": [0.1, 0.1, 0.1]}}}, "in_rev-vdW-DF2": {"apart": {"SiCl2I*": "Cl to 1 Hf; Si to 1 Hf; I to 1 Hf", "Cl*": "Cl to 1 Hf", "SiClI*": "Cl to 1 Hf; Si to 2 Hf; I to 1 Hf"}, "along_the_path": {"before": {"eV_against_the_top_on_the_structures_mesh": -0.12, "parting_Si2–Cl3_Å": 2.31, "bonded": "Si to 1 Hf; Cl to 1 Hf; I to 1 Hf"}, "top": {"eV_against_the_top_on_the_structures_mesh": 0.0, "parting_Si2–Cl3_Å": 2.98, "bonded": "Si to 1 Hf; Cl to 1 Hf; I to 1 Hf"}, "after": {"eV_against_the_top_on_the_structures_mesh": -0.42, "parting_Si2–Cl3_Å": 4.24, "bonded": "Cl to 1 Hf (×2); Si to 2 Hf and 1 Si; I to 1 Hf"}}, "at_the_top": {"bonds_to_the_slab_Å": {"Si2–Hf(s)": [2.57], "Cl3–Hf(s)": [2.43], "I4–Hf(s)": [3.03]}, "own_bonds_Å": {"Cl1–Si2": 2.08, "Si2–I4": 2.64}, "bader_charge_e": -0.9, "bader_charges_e": {"Cl1": -0.73, "Si2": 0.88, "Cl3": -0.64, "I4": -0.42}, "work_function_eV": {"clean": 4.4, "with_it": 4.88}, "d_band_centre_of_the_bonded_atoms_when_clean_eV": 1.4, "largest_move_of_a_slab_atom_Å": 0.3, "wavenumbers_cm-1": "70i 37 40 48 81 90 101 125 150 268 280 502", "structure_Å": "Cl1 0.00 0.00 3.36; Si2 -1.21 -0.13 1.67; Cl3 -1.86 -2.98 2.24; I4 -3.53 0.69 2.64; Hf(s) -0.89 -0.14 -0.88; Hf(s) -1.57 -3.35 -0.14; Hf(s) -3.93 1.26 -0.31"}}, "run_times": ["a search for a fragment's poses with the learned potential PET-MAD (52 atoms): 369 s on 16 vCPUs (Intel Xeon).", "a search for a step's saddles with the learned potential PET-MAD (52 atoms): 359 s on 16 vCPUs (AMD EPYC).", "rev-vdW-DF2 search for a saddle and its ends in our DFT code, with the learned potential PET-MAD choosing the steps, 2 runs (52 atoms): 331 to 470 s each on 16 vCPUs (AMD EPYC).", "rev-vdW-DF2 relaxation of a slab in our DFT code (48 atoms): 69 s on 16 vCPUs (Intel Xeon).", "rev-vdW-DF2 single point on a slab in our DFT code, with a search for lower electronic states, 3 runs (48 to 52 atoms): 25 to 248 s each on 16 vCPUs (Intel Xeon).", "r²SCAN+rVV10 single point on a slab in our DFT code, with a search for lower electronic states, 2 runs (48 to 52 atoms): 90 to 141 s each on 16 vCPUs (AMD EPYC, Intel Xeon).", "optB88-vdW single point on a slab in our DFT code, with a search for lower electronic states, 2 runs (48 to 52 atoms): 50 to 52 s each on 16 vCPUs (AMD EPYC).", "RPBE single point on a slab in our DFT code, with a search for lower electronic states, 2 runs (48 to 52 atoms): 24 to 42 s each on 16 vCPUs (AMD EPYC, Intel Xeon).", "searches for saddles and their ends with a learned potential, and not DFT (52 atoms): 27 s on one shared H100.", "rev-vdW-DF2 force constants of an adsorbate by finite differences in our DFT code (52 atoms): 348 s on 16 vCPUs (Intel Xeon)."]}